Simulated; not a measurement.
{"step": "NiCp2* → Ni(Cp)* + (Cp)*", "abbreviations": {"Cp": "cyclopentadienyl, C5H5"}, "face": "NiSi(111)", "about": "Part of a network of reactions for the thermal atomic layer deposition of NiSi on itself. The slab was cut from the crystal at rev-vdW-DF2's lattice (a = 5.156, b = 3.364, c = 5.600 Å), and is 8.2 Å thick, with its lowest 57% of atoms held and Ni and Si outermost. In rev-vdW-DF2 it had the lowest surface energy, by only 1 to 3%, of 39 endings of 9 low-index faces that aren't polar, each in its smallest cell, at chemical potentials midway between those of the film's equilibria with its two neighbouring solids. In rev-vdW-DF2's tests of this slab with Cl, CO and an adatom, a finer k-mesh than the energies' moved an energy of adsorption by up to 0.01 eV (0.8%), a wider cell (where the site was the same) by 0.009 eV (0.7%), and more held layers by 0.03 eV (2.3%), where the percentages are of those energies' mean size.", "method": "Plane-wave PAW DFT in our DFT code. rev-vdW-DF2 made the structures and vibrations, from starts that learned potentials proposed, and r²SCAN+rVV10, optB88-vdW and RPBE are single points on those structures. optB88-vdW is close kin to rev-vdW-DF2, so their agreement shows little, and RPBE has no dispersion, so it binds large fragments too weakly. A star marks what is adsorbed. Each fragment is alone in its cell on a clean face, where a film that grows is crowded and rough. Energies are electronic, with no zero-point energy unless they say so. The slab is Ni56Si64, with its lowest 68 atoms held, in a cell of 1.54 nm² by 27.5 Å, with a dipole correction. Its k-mesh is 2×2 shifted for structures and 3×3 shifted for energies, which are extrapolated from a Gaussian smearing of 0.2 eV. Each energy had a search for lower electronic states. rev-vdW-DF2's also tested for a magnet, and the other methods have spin only where it found one. Wavenumbers are with the slab held still, so by the reduced mass the stretch of a bond to one of its atoms is too low, by up to about half where that atom is much the lighter. Reactants and products are each at their lowest found, and apart, from runs that aren't among those timed here. For a metal complex that any cycle doses, a whole silane, H2, O2, O3 and N2O, that is only among the forms in which it lands from the gas. Free molecules and solids were relaxed in rev-vdW-DF2 too, in cells and meshes of their own, and each method has one cutoff for them and the slab. Atoms count as bonded within 1.22 times the sum of their covalent radii plus 0.1 Å, and hollows of different stacking aren't told apart.", "search": "The learned potential PET-MAD began 32 scans, and refined the lowest, which it also tried at 24 other places. Another learned potential climbed from 32 copies of the lowest tops. DFT tried 3 of the lowest paths, and a lower one may exist. Moves between sites and conformers are taken to be faster than the step. One calculator jumped between all these structures, which is the likely cause of any warning on its trajectory's energy.", "known_errors": ["Against 15 barriers of small molecules on Ru, Rh, Ir and NiAl, derived from measurements (three are those of functionals that match molecular beams, one of them RPBE), the mean absolute error was 0.41 eV (46% of the mean size) in rev-vdW-DF2, 0.50 (55%) in r²SCAN+rVV10, 0.35 (39%) in optB88-vdW and 0.16 (18%) in RPBE. On average rev-vdW-DF2 put the 7 from the gas 0.56 eV (77%) too low, the 5 splittings on the surface 0.29 eV (31%) too low and the 3 recombinations 0.28 eV (22%) too high. In rev-vdW-DF2, 29 differences between them of over 0.2 eV (0.87 on average) were 58% off, and 86% had the right sign. So rev-vdW-DF2 missed our pass mark (0.2 eV and 25%, with differences under 50% off and 85% right in sign). RPBE met it. Trends between faces are barely tested. No measured case had a halogen, a precursor or a large ligand, or was on Mo or a silicide.", "In all 26 whole reactions that were checked against tabulated enthalpies (of metal halides, carbonyls and RuO₄), all four methods put the way from the gaseous precursor to the film too far uphill, by a mean 1.6 to 1.9 eV a molecule (47% to 57% of the mean size). Their spread doesn't show this error, and how it's shared among the steps is unknown.", "A random 162 steps were searched again on PET-MAD alone, about three times as hard and from another seed. In rev-vdW-DF2 its top was over 0.1 eV lower (about 14% of a typical barrier) in 24, and that much higher in 11. Only 10 of the lower ones were converged saddles that lead to the products, and those were at most 0.5 eV lower.", "As a test of the program alone, VASP made r²SCAN+rVV10 single points on the same structures for 1099 steps of smaller fragments without spin. Its barriers differed from our DFT code's by a mean 0.004 eV (0.6% of their mean size), and by at most 0.03."], "outcome": "The top is a saddle that was converged on DFT's forces, with a negative curvature along its mode. DFT relaxations from its two sides gave the structures before and after it. Those could stop at 0.05 eV/Å, so either may be a shelf and no true minimum. The saddle's mode hardly changes the reacting Ni–C distance, so it's mainly another motion, such as a turn, a slide or an approach to the slab.", "top_above_the_reactants_eV": {"rev-vdW-DF2": 1.35, "r²SCAN+rVV10": 1.48, "optB88-vdW": 1.35, "RPBE": 1.57, "range": "0.22 eV, 15% of their mean size (0.13 eV without RPBE)"}, "top_above_the_free_molecule_eV": {"rev-vdW-DF2": -0.56, "r²SCAN+rVV10": -0.29, "optB88-vdW": -0.56, "RPBE": 0.9, "range": "1.46 eV, 253% of their mean size (0.27 eV without RPBE)", "signs": "differ, but only by RPBE's"}, "reaction_energy_eV": {"rev-vdW-DF2": -2.66, "r²SCAN+rVV10": -2.93, "optB88-vdW": -2.57, "RPBE": -1.98, "range": "0.95 eV, 37% of their mean size (0.36 eV without RPBE)", "signs": "agree"}, "rates": {"about": "By transition-state theory, at kT/h over the highest in free energy of the top and the two sides, with no tunnelling, diffusion or count of equivalent paths. Where two fragments meet, a constant is per site, and is to be multiplied by both coverages. The adsorbate's atoms vibrate harmonically on a rigid slab, with imaginary modes and those under 50 cm⁻¹ raised to that, which understates the entropy of what is loosely bound.", "°C": [200, 300, 400], "forward": {"rev-vdW-DF2_zero_point_change_to_the_top_eV": -0.08, "rev-vdW-DF2_prefactor_over_the_top_at_300_°C_per_s": "7.1e+12", "log10_rate_constant_per_s": {"rev-vdW-DF2": [-0.7, 1.7, 3.4], "r²SCAN+rVV10": [-2.2, 0.5, 2.4], "optB88-vdW": [-0.7, 1.7, 3.4], "RPBE": [-3.1, -0.3, 1.7], "range": [2.4, 2.0, 1.7], "range_without_RPBE": [1.5, 1.2, 1.0]}}, "backward": {"rev-vdW-DF2_zero_point_change_to_the_top_eV": -0.08, "rev-vdW-DF2_prefactor_over_the_top_at_300_°C_per_s": "4.0e+13", "log10_rate_constant_per_s": {"rev-vdW-DF2": [-28.4, -21.0, -15.8], "r²SCAN+rVV10": [-32.7, -24.5, -18.8], "optB88-vdW": [-27.4, -20.2, -15.1], "RPBE": [-23.5, -17.0, -12.4], "range": [9.2, 7.5, 6.4], "range_without_RPBE": [5.3, 4.3, 3.7]}}, "from_the_gas": {"about": "Of an ideal gas that is trapped at every collision, and then either leaves or takes this step, on 15 sites a nm².", "collisions_per_site_and_s_at_10_Pa": [5900.0, 5300.0, 4900.0], "log10_chance_per_collision": {"rev-vdW-DF2": [-0.3, -1.0, -1.6], "r²SCAN+rVV10": [-2.9, -3.3, -3.6], "optB88-vdW": [-0.3, -1.0, -1.6], "RPBE": [-15.5, -13.8, -12.5], "range": [15.2, 12.8, 10.9], "range_without_RPBE": [2.6, 2.3, 2.0]}}}, "in_rev-vdW-DF2": {"apart": {"NiCp2*": "C to 1 Si (×2)", "Ni(Cp)*": "Ni to 1 Ni and 3 Si", "(Cp)*": "C to 1 Si (×3)"}, "along_the_path": {"before": {"eV_against_the_top_on_the_structures_mesh": -0.96, "parting_Ni1–C12_Å": 2.0, "bonded": "C to 1 Si"}, "top": {"eV_against_the_top_on_the_structures_mesh": 0.0, "parting_Ni1–C12_Å": 2.01, "bonded": "C to 1 Ni; C to 1 Si"}, "after": {"eV_against_the_top_on_the_structures_mesh": -2.86, "parting_Ni1–C12_Å": 5.16, "bonded": "Ni to 2 Ni and 3 Si; C to 1 Si (×2)"}}, "at_the_top": {"bonds_to_the_slab_Å": {"C14–Ni(s)": [2.02], "C16–Si(s)": [2.0]}, "own_bonds_Å": {"Ni1–C2": 2.06, "Ni1–C4": 2.09, "C2–C4": 1.43, "Ni1–C6": 2.14, "C4–C6": 1.43, "Ni1–C8": 2.16, "C6–C8": 1.43, "Ni1–C10": 2.11, "C2–C10": 1.44, "C8–C10": 1.42, "Ni1–C12": 2.01, "Ni1–C14": 2.07, "C12–C14": 1.47, "Ni1–H15": 1.68, "C14–H15": 1.17, "C14–C16": 1.52, "C16–C18": 1.48, "C12–C20": 1.45, "C18–C20": 1.36}, "bader_charge_e": -0.51, "bader_charges_e": {"Ni1": 0.51, "C2": -0.12, "C4": -0.12, "C6": -0.11, "C8": -0.1, "C10": -0.1, "C12": -0.12, "C14": -0.25, "C16": -0.51, "C18": -0.04, "C20": -0.03}, "work_function_eV": {"clean": 4.92, "with_it": 4.29}, "d_band_centre_of_the_bonded_atoms_when_clean_eV": -2.01, "largest_move_of_a_slab_atom_Å": 0.24, "wavenumbers_cm-1": "28 38 57 68 82 83 98 143 189 250 255 284 303 356 434 554 568 583 617 656 729 756 763 785 792 800 808 809 828 866 871 896 908 932 990 993 998 1022 1034 1036 1082 1089 1106 1202 1242 1267 1312 1317 1321 1368 1400 1407 1500 2327 2974 3019 3097 3116 3123 3130 3137 3143 3153", "structure_Å": "Ni1 0.00 0.00 2.85; C2 -0.87 -1.47 4.01; H3 -1.90 -1.79 3.91; C4 0.25 -2.03 3.30; H5 0.22 -2.84 2.58; C6 1.42 -1.33 3.73; H7 2.43 -1.51 3.36; C8 1.04 -0.37 4.71; H9 1.71 0.32 5.22; C10 -0.37 -0.45 4.88; H11 -0.97 0.16 5.55; C12 -1.13 1.60 2.40; H13 -2.00 1.04 2.05; C14 0.14 1.70 1.67; H15 0.90 0.81 1.68; C16 0.73 3.07 1.98; H17 1.76 3.10 2.37; C18 -0.27 3.71 2.85; H19 -0.18 4.73 3.23; C20 -1.32 2.87 3.09; H21 -2.21 3.12 3.66; Ni(s) -0.34 1.52 -0.29; Si(s) 0.93 3.54 0.05"}}, "notes": ["NiCp2* is taken as it lands from the gas, with no full bond from its Ni to the slab. A form with one may be much lower, and may be the one in which it lands on another face.", "Whatever has over nine atoms other than H is in a wider cell than the rest. Each energy is taken against its own cell's clean slab."], "doubts": ["Some of these results are doubtful; see the notes after them."], "notes_on_the_results": {"doubts": ["On a rigid slab the saddle has no imaginary mode, so its lowest one is left out of the rates."]}, "run_times": ["a search for a fragment's poses with the learned potential PET-MAD (141 atoms): 1,757 s on 16 vCPUs (AMD EPYC).", "a search for a step's saddles with the learned potential PET-MAD (141 atoms): 3,829 s on 16 vCPUs (AMD EPYC).", "rev-vdW-DF2 search for a saddle and its ends in our DFT code, with the learned potential PET-MAD choosing the steps, 2 runs (141 atoms): 4,054 to 4,726 s each on 16 vCPUs (AMD EPYC).", "rev-vdW-DF2 relaxation of a slab in our DFT code (120 atoms): 55 s on 16 vCPUs (AMD EPYC).", "rev-vdW-DF2 single point on a slab in our DFT code, with a search for lower electronic states, 2 runs (120 atoms): 36 to 471 s each on 16 vCPUs (AMD EPYC).", "r²SCAN+rVV10 single point on a slab in our DFT code, with a search for lower electronic states, 2 runs (120 to 141 atoms): 214 to 392 s each on 16 vCPUs (AMD EPYC).", "optB88-vdW single point on a slab in our DFT code, with a search for lower electronic states, 2 runs (120 to 141 atoms): 69 to 111 s each on 16 vCPUs (AMD EPYC).", "RPBE single point on a slab in our DFT code, with a search for lower electronic states, 2 runs (120 to 141 atoms): 54 to 103 s each on 16 vCPUs (AMD EPYC).", "searches for saddles and their ends with a learned potential, and not DFT (141 atoms): 34 s on one shared H100.", "rev-vdW-DF2 single point on a slab in our DFT code, with a search for lower electronic states (141 atoms): 346 s on 32 vCPUs (AMD EPYC).", "rev-vdW-DF2 force constants of an adsorbate by finite differences in our DFT code, 4 runs (141 atoms): 1,784 to 2,415 s each on 16 vCPUs (AMD EPYC)."]}